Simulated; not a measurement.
{"formula": "ScCu2Au", "space_group": "Pmmn", "property": "plasma frequency and Fermi velocity", "method": {"name": "r²SCAN", "program": "The DFT code and BoltzTraP2 26.3.1", "known_error": "In our tests on 28 metals, its plasma frequencies missed the measured ones by 13% in the median and were mostly too high, most of all in the magnets Fe and FeSn, at 1.7 and 2.6 times the measured."}, "notes": ["BoltzTraP2 interpolated the bands from 1881 irreducible k-points. The sums over the Fermi surface are at 300 K, without spin–orbit coupling. The plasma frequency is Drude's, unscreened. All electrons are taken to have one mean free path λ, which isn't calculated. Correlations that make electrons heavier are left out."], "structure": {"origin_choice": 2, "cell": {"a": 4.559, "b": 5.638, "c": 4.728}, "sites": [["Sc", "2a", 0.25, 0.25, 0.1595], ["Cu", "4e", 0.25, 0.5046, 0.6585], ["Au", "2b", 0.25, 0.75, 0.1817]], "relaxed_in": "r²SCAN", "starting_structure": "a calculated one from the Open Quantum Materials Database"}, "values": {"plasma_frequency_eV": 4.56, "rms_fermi_velocity_1e5_m_per_s": 5.33, "resistivity_times_mean_free_path_1e-16_ohm_m2": 13.6, "lowest_plasma_frequency_eV": 3.96, "highest_plasma_frequency_eV": 4.88, "resistivity_times_mean_free_path_along_best_axis_1e-16_ohm_m2": 11.5, "resistivity_times_mean_free_path_along_worst_axis_1e-16_ohm_m2": 18.1}, "ground_state": {"method": "r²SCAN", "program": "dft", "energy_above_hull_meV_per_atom": 65, "magnetic_order": "none"}, "notes_on_the_results": {"notes": ["The plasma frequency is 4.88 eV along b, 4.78 along a and 3.96 along c, with a root mean square of 4.56. On their own k-mesh, these sums have 0.42 states per eV and atom at the Fermi level.", "The resistivity times λ is 11.5 × 10⁻¹⁶ Ω m² along b, 12.7 along a and 18.1 along c, with a harmonic mean of 13.6."]}, "run_times": {"this_property": ["r²SCAN single point with band energies (8 atoms, 360 k-points, bands at 112 k-points): 22 s on 4 vCPUs (AMD EPYC).", "r²SCAN single point with band energies, 7 runs (8 atoms, 360 k-points): from 8 s (bands at 280 k-points) to 21 s (bands at 320 k-points) on 16 vCPUs (AMD EPYC), summing to 1.8 min.", "BoltzTraP2, band interpolation and Boltzmann transport, 4 runs (8 atoms, 4 bands): from 5 s (112 irreducible k-points) to 17 s (1,881 irreducible k-points) on 4 vCPUs, summing to 34 s.", "Together these used 32 vCPU-minutes."]}}